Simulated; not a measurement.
{"formula": "ZrO2", "space_group": "Pca2_1", "property": "point defect", "of": {"defect": "As on O's site", "site": ["O", "4a", 0.1342, 0.4323, 0.3582]}, "method": {"name": "r²SCAN supercell at one k-point, searched from several starting structures in PBEsol, corrected for its size, and set against HSE06's band edges, with the energies of the states that are stable or nearly so from a larger supercell of 192 atoms", "program": "VASP 6.6.1, with our DFT code for the band edges and the permittivity, and pydefect 0.10.1 for the correction", "known_error": "This sort of defect wasn't checked systematically, but donors' levels deeper than 0.1 eV were 0.4 eV from measured ones on average, and anion vacancies' 0.6 eV; formation energies were 0.5 eV off for Schottky and Frenkel pairs, nearly all in halides, and a like calculation of neutral oxygen vacancies was 0.8 eV off; those tests had no larger supercell."}, "notes": ["The remaining notes are on the crystal's structure and ground state.", "The gap in r²SCAN is typically 20 to 30% too narrow, by our tests."], "values": {"host_band_gap_eV": 5.5, "stable_charges": [3, 1, 0, -1], "further_charges_may_be_stable": true, "transition_levels": [{"charges": "+3/+1", "above_valence_band_eV": 2.6, "below_conduction_band_eV": 2.9}, {"charges": "+1/0", "above_valence_band_eV": 3.14, "below_conduction_band_eV": 2.36}, {"charges": "0/-1", "above_valence_band_eV": 3.24, "below_conduction_band_eV": 2.26}], "formation_energy_with_fermi_level_at_valence_band_top_eV": {"+3": -3.38, "+2": -0.65, "+1": 1.81, "0": 4.95, "-1": 8.19}, "formation_energy_with_fermi_level_in_mid_gap_eV": 4.56, "growth_for_these_energies": {"favours_the_defect": "most", "chemical_potentials_from_elements_at_0_K_eV": {"As": -0.21, "O": -4.36}, "in_equilibrium_with": ["solid ZrAs₂ from the Materials Project"]}, "unpaired_electrons": {"+3": 0, "+1": 0, "0": 1, "-1": 0}, "capture_of_a_carrier": {"charge_before": -1, "captures": "hole", "zero_phonon_line_eV": 3.24, "relaxation_energy_eV": 0.81, "mean_phonon_energy_meV": 58, "huang_rhys_factor": 14.0, "classical_barrier_to_nonradiative_capture_eV": 1.81, "emission_peak_if_radiative_eV": 2.42, "emission_width_at_300_K_eV": 0.57}}, "structure": {"cell": {"a": 5.287, "b": 5.073, "c": 5.098}, "sites": [["Zr", "4a", 0.0306, 0.2336, 0], ["O", "4a", 0.1342, 0.4323, 0.3582], ["O", "4a", 0.2294, 0.9637, 0.7512]], "relaxed_in": "r²SCAN", "starting_structure": "a calculated one from the Materials Project"}, "ground_state": {"method": "r²SCAN", "program": "our DFT code", "energy_above_hull_meV_per_atom": 17, "magnetic_order": "none"}, "notes_on_the_results": {"notes": ["Charges from +3 to −1 were calculated, in a supercell of 96 atoms whose images lie 10.6 Å apart. There, at one mean-value k-point, away from Γ, VASP relaxed 69 defect structures with PBEsol, and then, with r²SCAN, the best at each charge that the defect held. A relaxation stops, often at its first step in the second functional, once it is predicted to gain under 4 meV more in the first or 8 meV in the second, and that gain is counted. One that runs out of steps may have up to 50 meV left. The size correction (after Kumagai and Oba) uses a static permittivity of 22 to 28 by axis. Each of two sites of O had its own search through the charges. The numbers here are for the site O1, on which the defect costs least in r²SCAN, to within 0.05 eV, at a charge of 0.", "Aligned by the mean electrostatic potential, HSE06's valence-band top lies 0.73 eV below r²SCAN's, and its conduction-band bottom 0.38 eV above r²SCAN's, whose gap is 4.39 eV with the supercell's settings. Unless it is said below, a deep level stays put while those edges move, so its depth changes by that edge's shift.", "With r²SCAN, VASP also relaxed the states that are stable or nearly so in a larger supercell, of 192 atoms whose images lie 14.4 Å apart, and corrected them likewise. That changed their energies by +0.03 eV at +3, −0.02 eV at +2, 0.00 eV at +1, 0.00 eV at 0 and 0.00 eV at −1. The results include those changes, while the structures, the relaxation that follows a capture and any other state's energy are the first cell's. Counting from the valence-band top, the first cell alone gave (+3/+1) at 2.61 eV; (+1/0) at 3.14 eV; (0/−1) at 3.24 eV.", "The level (+3/+1) takes more than one electron at once (negative U), and there the charge +2 lies 0.13 eV higher.", "At a charge of −1, it has 4 Zr at 2.43 to 2.82 Å and 7 O at 2.68 to 2.96 Å, where O had 3 Zr at 2.04 to 2.16 Å and 5 O at 2.54 to 3.00 Å, and lies 0.6 Å off the site. At a charge of 0, with one unpaired electron and 49% of the atoms' spin on one As, it has 4 Zr at 2.43 to 2.91 Å and 5 O at 2.63 to 2.87 Å, where O had 3 Zr at 2.04 to 2.16 Å and 5 O at 2.54 to 3.00 Å, and lies 0.5 Å off the site. At a charge of +1, it has 1 O at 1.93 Å, where O had 3 Zr at 2.04 to 2.16 Å (of which 3 Zr are now 2.50 to 2.59 Å away), and lies 0.7 Å off the site. At a charge of +3, it has 2 O at 1.88 to 1.92 Å, where O had 3 Zr at 2.04 to 2.16 Å (of which 3 Zr are now 2.46 to 3.03 Å away), and lies 1.2 Å off the site.", "At a charge of −1 the defect can capture a hole from the valence-band top, which frees 3.24 eV. The atoms then move, by 2.2 amu^½ Å in mass-weighted distance, and give 0.81 eV to phonons, so the emission peaks at 2.42 eV. Of that relaxation, 0.29 eV is the correction for the cell's size, mostly for the ions' polarisation beyond it. The motion and its forces are only those within the cell. By the forces that set off that motion, the phonons' mean energy is 58 meV, and so the Huang–Rhys factor is 14. That makes the band 0.51 eV wide at half its height in the cold, and 0.57 eV at 300 K. The two states' parabolas cross 1.8 eV up, which is the classical barrier to capture without light. Any error in HSE06's gap passes into these energies. Stiff modes rule the phonons' mean energy, so the Huang–Rhys factor is a lower bound. The hole is taken from its band's edge, though by this method it first traps itself in this crystal, by 0.52 eV, which would lower the zero-phonon line by as much. In our tests in GaN, this method's emission peaks were 0.15 to 0.9 eV too low.", "The levels on the other site are only for information, and are from r²SCAN's energies in the first supercell, counted from HSE06's valence-band top. On O2 it costs 0.03 eV less in mid-gap, and has (+3/+1) at 3.02 eV; (+1/−1) at 3.42 eV.", "O₂ is taken as no richer than at 1000 K and 1 bar, and all else is at 0 K. With the Fermi level less than 1.13 eV above the valence-band top its energy is below zero, so it would form until it had pushed the Fermi level back.", "The charge 0 is stable by only 0.05 eV, which is within this method's error, so it may not be stable at all. No charge more positive than +3 was calculated, though it may reach one, so a level may be missing, and the formation energy too high. Only the nearest neighbours are listed, so longer bonds may be left out. An element's sites are numbered in the order in which the structure lists them. HSE06 often makes so wide a gap too narrow, by a few tenths of an eV or, in the widest, by over 2 eV, so levels may lie further from one edge or both than is given, and one just inside the true gap may be missed. The edges' error also passes into the formation energies of charged states, and of those with a shallow or localised carrier.", "The functionals r²SCAN and HSE06 agree that this defect can turn positive (a donor level) or negative (an acceptor level), but not on its charges: in r²SCAN it is stable at a charge of +3, +1, 0 and −1; in HSE06 at +3, +1 and −1. A level counts here however deep it is, and needn't dope the crystal. Further charges may be stable in each. The one level that can be compared is (+3/+1): r²SCAN and HSE06 put it 47% and 48% of the way up their gaps, and differ by 1% of the gap. These results aren't independent: the hybrid starts from r²SCAN's structures and spins and tries no other charge, and r²SCAN takes HSE06's band edges. The defect wasn't calculated in DD-RSH-CAM.", "The remaining notes are on the crystal's structure and ground state.", "The crystal lies 17 meV per atom above another structure of this formula, a measured one (COD 2300296) in space group P2_1/c."]}, "run_times": {"this_property": ["Our DFT code, r²SCAN single point (12 atoms, 72 k-points): 4 s on 4 vCPUs (AMD EPYC).", "Our DFT code, HSE06 single point with band energies (12 atoms, 36 k-points, bands at 8 k-points): 55 s on 16 vCPUs (Intel Xeon).", "Our DFT code, r²SCAN single point with band energies (12 atoms, 128 k-points, bands at 4 k-points): 6 s on 4 vCPUs (AMD EPYC).", "Our DFT code, r²SCAN DFPT Γ-point phonons, permittivity and Born charges with their ground state (12 atoms, 72 k-points, further k-points of its own for the field's response): 13 s on 16 vCPUs (AMD EPYC).", "pydefect, finite-size charge corrections, 76 runs: 1 to 3 s each on 4 vCPUs (AMD EPYC), summing to 2.6 min.", "Its runs, timed or not, include those on the perfect crystal, and any on an element, but not those behind its hull of competing phases."]}}